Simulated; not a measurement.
{"material": "amorphous Sn₄₇Ga₂₅Zn₂₃In₅ oxide", "nominal_atomic_percent": {"Ga": 9.54, "In": 1.91, "O": 61.83, "Sn": 17.94, "Zn": 8.78}, "how_its_cells_were_made": "The learned potential PET-MAD-S 1.6 cooled 6 melts of about 101 atoms (starting temperature 3300 to 3800 K) at 72 to 83 K/ps, with its pressure corrected to DFT's, to 45% of their starting temperature, and then to 300 K in a few ps. VASP, in r²SCAN+rVV10 without spin, then relaxed each glass's atoms and volume at 0 K. Springs kept the hot anions from pairing. So fast a quench leaves more disorder than a real glass has, and the composition may really crystallise or unmix.", "cells": 6, "density": {"method": "The volume that VASP's r²SCAN+rVV10 gave after the learned potential's quench.", "known_error": "It was 4% from the measured density (root mean square) in 45 oxide glasses and dense films.", "g_per_cm3": 6.16}, "thermal_conductivity": {"method": "Calculated by the harmonic theory of Allen and Feldman, in r²SCAN+rVV10 without spin, by our plane-wave PAW DFT code. That relaxed each cell's atoms again at its volume, to 0.003 eV/Å, and found its force constants by perturbation theory, at 500 eV and Γ. They were interpolated to 4×4×4 wavevectors, with the long-ranged forces of the Born charges. A mode's diffusivity sums its couplings to the others by the heat flux, and we gave that sum's delta function a Gaussian's standard deviation of 1 to 1.1 meV, which is four spacings of the lower half of the modes. The modes have Bose–Einstein statistics, and the structure is frozen at every temperature. Anharmonicity, the long free paths of sound waves, any electrons' heat and a film's interfaces are left out.", "known_error": "It usually reads low, and it failed its check on films. For about 55 bulk oxide glasses at room temperature, it gave a median 0.8 of the measured value, and 0.65 to 1.1 for eight in ten. About a quarter of those were measured as diffusivities, which we multiplied by our own heat capacities. For 19 oxide and nitride films the median was 0.8 too, but that range was 0.5 to 1.6, and it predicted the changes between one laboratory's films no better than assuming none. In–Zn and In–Ga–Zn oxides read 0.45 to 0.75, and no oxide of Hf or Zr could be checked. Other temperatures are nearly unchecked, and the cold values can be much lower still, as Si₃N₄'s was at 100 K.", "numerical_tests": "In tests on three to fourteen oxide cells each, other k-points, a higher cutoff or HSE06 moved the value at 300 K by under 2%. Twice the atoms moved Al₂O₃'s by 2%, and SiO₂'s by −1 ± 8%. VASP's force constants, with our own sum, agreed within 3% in two cells.", "cautions": ["Some of these results are doubtful; see the notes after them."], "at_300_k_w_per_m_k": 0.828, "its_standard_error_over_the_cells": 0.02, "by_cell_at_300_k_w_per_m_k": {"1": 0.826, "2": 0.86, "3": 0.826, "4": 0.777, "5": 0.884, "6": 0.793}, "thermal_diffusivity_at_300_k_mm2_per_s": 0.324, "by_temperature_w_per_m_k": {"100 K": 0.456, "150 K": 0.604, "200 K": 0.707, "250 K": 0.778, "300 K": 0.828, "400 K": 0.889, "500 K": 0.923, "600 K": 0.943}, "notes_on_the_results": {"cautions": ["In cell 3, some interpolated modes away from Γ are imaginary, and are left out."]}}, "minimum_thermal_conductivity": {"method": "Cahill and Pohl's formula, for comparison, with the speeds of sound from Voigt's averages of VASP's r²SCAN+rVV10 elastic constants. For those a learned potential proposed how the ions follow a strain.", "known_error": "For about 75 oxides and nitrides, the value at 300 K was a median 1.0 times the measured one, and 0.7 to 1.6 for eight in ten. Such cells' Young's moduli average about a fifth under the measured ones, so the speeds are probably a tenth low.", "longitudinal_and_transverse_speeds_km_per_s": [5.26, 2.74], "at_300_k_w_per_m_k": 0.99, "at_high_temperature_w_per_m_k": 1.1}, "thermodynamics": {"method": "Our harmonic sums over the same r²SCAN+rVV10 modes of our DFT code, at constant volume.", "known_error": "They weren't checked against measurements. They leave out anharmonicity, expansion, the glass transition and the configurational entropy.", "heat_capacity_j_per_g_k": {"100 K": 0.178, "150 K": 0.263, "200 K": 0.329, "250 K": 0.378, "300 K": 0.414, "400 K": 0.461, "500 K": 0.487, "600 K": 0.503}, "vibrational_entropy_at_300_k_j_per_k_and_mole_of_atoms": 20.3, "zero_point_energy_mev_per_atom": 67.0}, "vibrations": {"method": "Our sums over the same harmonic r²SCAN+rVV10 modes and Allen–Feldman diffusivities of our DFT code, with the cells pooled. A participation ratio is 1 where all atoms share a mode's energy equally.", "known_error": "They weren't checked against measurements. In four cells of various glasses, VASP's wavenumbers agreed within about 5 cm⁻¹ (root mean square). So small a cell describes the lowest band poorly, and overstates a localised mode's participation ratio.", "columns": ["per cent of the modes", "their mean diffusivity in mm²/s", "per cent of the conductivity at 300 K", "their mean participation ratio at Γ", "per cent of the infrared intensity at Γ, by the Born charges of every cell"], "by_wavenumber_per_cm": {"0 to 50": [1.3, 1.033, 5.6, 0.16, 0.2], "50 to 100": [7.7, 0.499, 15.4, 0.28, 1.0], "100 to 150": [11.0, 0.426, 18.4, 0.32, 1.9], "150 to 200": [9.9, 0.395, 15.0, 0.39, 4.0], "200 to 250": [9.3, 0.337, 11.6, 0.4, 6.6], "250 to 300": [8.4, 0.266, 7.9, 0.4, 7.4], "300 to 350": [6.3, 0.204, 4.3, 0.34, 8.7], "350 to 400": [5.1, 0.193, 3.1, 0.25, 8.2], "400 to 450": [5.4, 0.195, 3.0, 0.23, 10.2], "450 to 500": [5.9, 0.238, 3.8, 0.25, 15.3], "500 to 550": [5.9, 0.255, 3.7, 0.25, 10.6], "550 to 600": [5.8, 0.246, 3.2, 0.24, 8.7], "600 to 650": [5.5, 0.208, 2.3, 0.21, 6.6], "650 to 700": [4.9, 0.188, 1.7, 0.18, 5.0], "700 to 750": [4.2, 0.121, 0.8, 0.12, 3.0], "750 to 800": [2.6, 0.064, 0.2, 0.07, 1.8], "800 to 850": [0.6, 0.015, 0.0, 0.02, 0.6], "850 to 900": [0.1, 0.004, 0.0, 0.01, 0.2]}}, "dielectric_response": {"method": "Perturbation theory in r²SCAN+rVV10 by our DFT code, on a shifted 2×2×2 mesh, with the ions' part from the harmonic modes at Γ. One soft mode can dominate that part in a cell, so these are medians over every cell.", "known_error": "These weren't themselves checked against measurements. In 356 oxide cells both constants were a median 2% above those of a method in VASP, whose static constant erred by about 25% against measured oxides. That one was 1.6 to 1.8 times too high for five of nine films with much La or Zr, and only 0.4 to 0.6 of the four highest measured constants, those of Nb₂O₅, SrTa₂O₆, LaLuO₃ and a bismuth borate.", "electronic_dielectric_constant": 4.11, "static_dielectric_constant": 14.5, "mean_born_charges_e": {"Ga": 3.04, "In": 3.36, "O": -2.05, "Sn": 4.0, "Zn": 2.22}}, "run_times": ["r²SCAN+rVV10 relaxation, perturbation theory with a field and Allen–Feldman sums in our DFT code, 6 runs (100 to 102 atoms): 451 to 692 s each on 16 vCPUs (AMD EPYC)."]}